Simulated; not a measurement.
{"formula": "MgZn3O4", "space_group": "Cm", "property": "point defect", "of": {"defect": "O vacancy", "site": ["O", "2a", 0.3064, 0, 0.3042]}, "method": {"name": "HSE06 supercell at one k-point, with the atoms held where r²SCAN left them after a search in PBEsol, and corrected for its size", "program": "VASP 6.6.1, with our DFT code for the band gap and the permittivities, and pydefect 0.10.1 for the correction", "known_error": "Seven anion vacancies' levels were 0.5 eV from measured ones on average."}, "notes": ["The remaining notes are on the crystal's structure and ground state.", "The gap of an oxide of Zn, Cd, In or tetravalent Sn in r²SCAN is often half the real one."], "caution": "Some of these results are doubtful; see the notes after them.", "structure": {"cell": {"a": 11.784, "b": 3.25, "c": 5.609, "beta": 118.43}, "sites": [["Mg", "2a", 0, 0, 0], ["Zn", "2a", 0.2474, 0, 0.9094], ["Zn", "2a", 0.4985, 0, 0.495], ["Zn", "2a", 0.7481, 0, 0.4147], ["O", "2a", 0.0565, 0, 0.7219], ["O", "2a", 0.3064, 0, 0.3042], ["O", "2a", 0.5571, 0, 0.2204], ["O", "2a", 0.8096, 0, 0.8084]], "relaxed_in": "r²SCAN", "starting_structure": "a calculated one from the Materials Project"}, "values": {"host_band_gap_eV": 3.08, "stable_charges": [2, 0], "further_charges_may_be_stable": true, "transition_levels": [{"charges": "+2/0", "above_valence_band_eV": 1.74, "below_conduction_band_eV": 1.34}]}, "ground_state": {"method": "r²SCAN", "program": "our DFT code", "energy_above_hull_meV_per_atom": 25, "magnetic_order": "none"}, "notes_on_the_results": {"notes": ["Charges from +2 to 0 were calculated, in a supercell of 72 atoms whose images lie 9.8 Å apart. There, at one mean-value k-point, away from Γ, VASP relaxed nine defect structures with PBEsol, and then, with r²SCAN, the best at each charge that the defect held. A relaxation stops, often at its first step in the second functional, once it is predicted to gain under 4 meV more in the first or 8 meV in the second, and that gain is counted. One that runs out of steps may have up to 50 meV left. The size correction (after Kumagai and Oba) uses a static permittivity of 7.6 to 8.6 by axis. Of three sites it is on the one that is lowest at a charge of +2, by 0.35 and 1.14 eV in PBEsol. Its other charges were started only there, and on another site its levels may differ. Of the four sites that O has, only three were calculated.", "VASP then ran HSE06 on three of the defect's structures and on the perfect cell, with the atoms held. Those are the states that were stable in r²SCAN or might become so, and the hybrid hasn't tested any other charge. The valence-band top is the perfect cell's highest level, moved by r²SCAN's step from its k-point to the true top, and the gap of 3.1 eV is HSE06's by our DFT code.", "As the Fermi level rises through the gap, the defect's charge goes from +2 to 0. (+2/0) lies 1.74 eV above the valence-band top and 1.34 eV below the conduction-band bottom. It takes more than one electron at once (negative U), and there the charge +1 lies 0.20 eV higher. No negative state was found to be stable in the gap.", "Counting from the valence-band top, the study from r²SCAN's energies, in the same gap, has (+2/0) at 1.72 eV.", "At a charge of +2, its 4 nearest Zn (at first 1.98 Å away) move about 0.4 Å outwards. At a charge of 0, its 4 nearest Zn (at first 1.98 Å away) move about 0.25 Å inwards.", "No run was made at a negative charge, since the search stops where PBEsol shows no level of the defect's own for more electrons, so such a state isn't ruled out.", "HSE06 often makes so wide a gap too narrow, by a few tenths of an eV or, in the widest, by over 2 eV, so levels may lie further from one edge or both than is given, and one just inside the true gap may be missed."]}, "run_times": {"this_property": ["Our DFT code, r²SCAN single point (8 atoms, 96 k-points): 5 s on 4 vCPUs (AMD EPYC 9R45).", "Our DFT code, HSE06 single point with band energies (8 atoms, 108 k-points, bands at 1 k-point): 26 s on 16 vCPUs (AMD EPYC).", "Our DFT code, r²SCAN single point with band energies (8 atoms, 225 k-points, bands at 4 k-points): 7 s on 4 vCPUs (Intel Xeon 6975P-C).", "Our DFT code, r²SCAN DFPT Γ-point phonons, permittivity and Born charges with their ground state (8 atoms, 160 k-points, further k-points of its own for the field's response): 1.8 min on 4 vCPUs (AMD EPYC 9R45).", "pydefect, finite-size charge corrections, 10 runs: 2 to 3 s each on 4 vCPUs, summing to 22 s.", "Its runs, timed or not, include those on the perfect crystal, and the semilocal search for the defect's structures."]}}